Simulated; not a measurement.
{"formula": "Ba2MgGa", "space_group": "Cmcm", "property": "orbital make-up of the electronic states", "method": {"name": "r²SCAN, with Löwdin's projections of the states", "program": "our DFT code", "known_error": "In our tests on 61 crystals, our DFT code and VASP agreed within 0.05 eV on a centre and 1 point on a share nine times in ten, but another choice of orbitals often changes a share by 10 to 60% of itself, and typically moves a centre by 0.1 eV, or by 0.3 for an early metal's d and 0.7 for a metal's p."}, "notes": ["Our DFT code projects the states on free atoms' orbitals, made orthogonal by Löwdin's method, and our own script averages over energy, so counts and shares are approximate.", "A shell's centre is the mean energy of the middle 80% of its filled states, over all its element's atoms, and its marks are the means around their 10% and 90% points. Its count includes its share of the bonds, so a formally empty shell has one too.", "Energies are from the Fermi level, and states are counted down to −17 eV. A shell may have gaps between its marks, so its centre is a mean and needn't be a level. Weight in a distant band can pull a mark far out, and the centre too.", "Densities of states are of both spins, and are converged to about 5%, except beside narrow peaks and in dips. Those at the Fermi level are averaged over about 0.1 eV, so beside a steep edge they take in its tail.", "The rest of the states lies in shells that aren't named, such as most elements' outer s, or in no orbital, as between the atoms. Most metals' empty p shells aren't projected on, so their neighbours' counts and shares take in part of that weight.", "The empty d shell of Ba is projected on for the shares, and not for the counts.", "The d shell of Ba is wide enough to take in part of the neighbours' states, so its weight at the Fermi level can be too high.", "These states are calculated without spin–orbit coupling, which would split Ba 5p."], "caution": "The crystal's structure or ground state is in some doubt; see the notes after the results.", "structure": {"cell": {"a": 10.593, "b": 8.633, "c": 6.153}, "sites": [["Ba", "8g", 0.1703, 0.3608, 0.25], ["Mg", "4a", 0, 0, 0], ["Ga", "4c", 0, 0.7223, 0.25]], "relaxed_in": "r²SCAN", "starting_structure": "a calculated one from the Alexandria database"}, "values": {"filled_shells": {"Ba 5p": {"electrons_per_atom": 6.0, "centre_eV": -14.34, "lower_mark_eV": -14.8, "upper_mark_eV": -13.9}, "Ga 4s": {"electrons_per_atom": 1.7, "centre_eV": -5.72, "lower_mark_eV": -6.2, "upper_mark_eV": -3.3}, "Ga 4p": {"electrons_per_atom": 3.5, "centre_eV": -1.17, "lower_mark_eV": -3.4, "upper_mark_eV": -0.5}}, "states_at_the_fermi_level_per_eV_per_atom": 0.61, "mean_states_per_eV_per_atom_in_ranges_from_the_fermi_level": {"−1.5 to 0 eV": 0.77, "−0.3 to 0 eV": 0.51, "0 to 0.3 eV": 0.72, "0 to 1.5 eV": 0.81}, "shares_at_the_fermi_level_percent": {"Ba 5d": 63, "Ga 4p": 18, "Ga 4s": 1, "the rest": 18}, "states_at_the_fermi_level_per_eV_per_atom_of_its_element": {"Ba 5d": 0.77, "Ga 4s": 0.024, "Ga 4p": 0.45}}, "ground_state": {"method": "r²SCAN", "program": "our DFT code", "energy_above_hull_meV_per_atom": 0, "magnetic_order": "ferromagnetic"}, "notes_on_the_results": {"notes": ["Within 1.5 eV of the Fermi level the density of states, per eV and atom and averaged over about 0.1 eV, is highest (1.35) at the upper end of that range. Within 1.5 eV of the Fermi level it is lowest (0.34) at the lower end of that range.", "The remaining notes are on the crystal's structure and ground state.", "DFT often gives a metal weak moments that the real one lacks, so this one's may not be real."]}, "run_times": {"this_property": ["Our DFT code, r²SCAN single point with density of states, 4 runs (8 atoms, 6×6×6 k-mesh, 1,100-point k-mesh for the density of states, spin-polarised): 64 to 72 s each on 16 vCPUs (AMD EPYC), summing to 4.5 min.", "Of these, the runs added for the analysis of the shells (methods run: r²SCAN) used 35 vCPU-minutes.", "Of these, the runs added for the analysis of the Fermi level (methods run: r²SCAN) used 36 vCPU-minutes.", "A calculation may also rest on runs that weren't added for it."]}}